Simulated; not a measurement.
{"formula": "Ca4BiPO", "space_group": "I4mm", "property": "orbital make-up of the electronic states", "method": {"name": "r²SCAN, with Löwdin's projections of the states", "program": "our DFT code", "known_error": "In our tests on 61 crystals, our DFT code and VASP agreed within 0.05 eV on a centre and 1 point on a share nine times in ten, but another choice of orbitals often changes a share by 10 to 60% of itself, and typically moves a centre by 0.1 eV, or by 0.3 for an early metal's d and 0.7 for a metal's p."}, "notes": ["Our DFT code projects the states on free atoms' orbitals, made orthogonal by Löwdin's method, and our own script averages over energy, so counts and shares are approximate.", "A shell's centre is the mean energy of the middle 80% of its filled states, over all its element's atoms, and its marks are the means around their 10% and 90% points. Its count includes its share of the bonds, so a formally empty shell has one too.", "What a shell has below the lowest energy that is counted, as in the 2s bands of N, O and F, is left out, so its count can be short.", "Energies are from the valence-band top, and states are counted down to −12 eV, or −17 for Bi 6s. A shell may have gaps between its marks, so its centre is a mean and needn't be a level. Weight in a distant band can pull a mark far out, and the centre too.", "The shares of the highest filled and the lowest empty state are means over any states that are degenerate with them. Those within 0.3 eV can differ, since a flatter band nearby can outweigh that state.", "The rest of the states lies in shells that aren't named, such as most elements' outer s, or in no orbital, as between the atoms. Most metals' empty p shells aren't projected on, so their neighbours' counts and shares take in part of that weight.", "The empty d shell of Ca is projected on for the shares, and not for the counts.", "The d shell of Ca is wide enough to take in part of the neighbours' states, so its weight in the filled states can be too high.", "These states are calculated without spin–orbit coupling, which would split Bi 6p.", "The remaining notes are on the crystal's structure and ground state.", "Without spin–orbit coupling, the gap in r²SCAN of a compound of Pb, Bi or Po can be far wider than the real one, as it is in PbTe and Bi₂Te₃.", "With spin–orbit coupling a gap in r²SCAN is usually too narrow, so it needn't be nearer the real one than the gap without."], "values": {"filled_shells": {"Bi 6s": {"electrons_per_atom": 1.8, "centre_eV": -9.96, "lower_mark_eV": -10.2, "upper_mark_eV": -9.5}, "Bi 6p": {"electrons_per_atom": 5.0, "centre_eV": -1.36, "lower_mark_eV": -2.4, "upper_mark_eV": -0.4}, "P 3p": {"electrons_per_atom": 5.0, "centre_eV": -1.5, "lower_mark_eV": -2.4, "upper_mark_eV": -0.9}, "O 2p": {"electrons_per_atom": 5.4, "centre_eV": -3.78, "lower_mark_eV": -4.3, "upper_mark_eV": -2.9}}, "shares_within_0.3_eV_of_the_valence_band_top_percent": {"Bi 6p": 67, "Ca 3d": 18, "P 3p": 11, "O 2p": 1, "the rest": 3}, "shares_within_0.3_eV_of_the_conduction_band_bottom_percent": {"Ca 3d": 87, "Bi 6p": 2, "P 3p": 1, "the rest": 9}, "shares_of_the_highest_filled_state_percent": {"Bi 6p": 66, "P 3p": 17, "Ca 3d": 13, "O 2p": 2, "the rest": 2}, "shares_of_the_lowest_empty_state_percent": {"Ca 3d": 91, "the rest": 9}}, "structure": {"cell": {"a": 4.585, "c": 16.238}, "sites": [["Ca", "2a", 0, 0, 0], ["Ca", "2a", 0, 0, 0.3528], ["Ca", "4b", 0, 0.5, 0.1549], ["Bi", "2a", 0, 0, 0.8031], ["P", "2a", 0, 0, 0.5308], ["O", "2a", 0, 0, 0.1409]], "relaxed_in": "r²SCAN", "starting_structure": "a calculated one from the Open Quantum Materials Database"}, "ground_state": {"method": "r²SCAN", "program": "our DFT code", "energy_above_hull_meV_per_atom": 7, "magnetic_order": "none"}, "run_times": {"this_property": ["Our DFT code, r²SCAN single point with density of states, 2 runs (7 atoms, 6×6×6 k-mesh, 13×13×13 k-mesh for the density of states): 20 to 22 s each on 16 vCPUs (AMD EPYC).", "Of these, the runs added for the analysis of the shells (methods run: r²SCAN) used 5.9 vCPU-minutes.", "Of these, the runs added for the analysis of the band edges (methods run: r²SCAN) used 5.3 vCPU-minutes.", "A calculation may also rest on runs that weren't added for it."]}}